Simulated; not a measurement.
{"formula": "GdTiO3", "space_group": "Pnma", "property": "barrier to an ion's migration", "of": {"ion": "Gd", "charge": 3, "mechanism": "vacancy", "path": "the easiest"}, "method": {"name": "r²SCAN+U (U = 1.4 eV on Ti) in a supercell, on paths from nudged elastic bands in the learned potential PET-OMat", "program": "The DFT code, with UPET 0.3.1 and ASE 3.30 for the paths"}, "notes": ["Those differ slightly, which adds to the error of any difference between the runs, and can by itself fail a check.", "The barrier is the least energy, above the lowest form of one isolated vacancy, at which the hops that were found join into an endless path. The energy to make the vacancy, its binding to other defects, and zero-point motion are left out.", "The potential's own figures and the size corrections come from structures that the learned potential PET-OMat relaxed and DFT didn't. The potential was trained on PBE, and has no notion of charge.", "Each energy has its own size correction, for the strain between the defect and its periodic copies, which the potential finds in a cell of 320 atoms. By a sum over point charges, the charge's interaction with its copies makes the barrier too high by about 2.0 eV divided by the static permittivity, which wasn't calculated.", "For such a defect a potential can be much farther from DFT than for a simple ion in a salt. PET-OMat takes no spins as input, and learned mostly from parallel ones.", "The search follows a limited number of forms and hops, and can miss a lower path.", "Fixed settings of the search for hops, unless a run says otherwise: BFGS relaxes the defect's forms to 0.015 eV/Å or for 150 steps, whichever comes first. Each hop is first relaxed halfway along, in up to 5 of the roomiest ways past the atoms in between. Only hops that may bear on a barrier, and a few more, get a band, by one of those ways. Another way gets one only if its middle lies below that band's top, so a lower way can be missed. A band starts with 5 to 9 images between its ends, and has springs of 1 eV/Å² and the improved tangent. FIRE moves it to 0.3 eV/Å or for 25 steps, and then, with its top image climbing and looser limits for the others, to 0.04 eV/Å or for 80 steps. A band that passes a resting place is split there. A top image that hasn't settled is then moved on its own, by BFGS. A hop is given up if its ends relax to other places, if over 0.12 eV/Å is left on its top image, or if an atom jumps over 2.2 Å between images. In a larger cell BFGS relaxes each form and saddle to 0.01 eV/Å or for 110 steps, with a saddle kept from moving along its band. Any band still running 120 minutes into the search is stopped, and so is any relaxation at 180 minutes.", "Fixed settings of DFT's correction of a hop: it takes up to 10 quasi-Newton steps, which start from the potential's force constants and move no atom over 0.2 Å. They end once the next is predicted to change the energy by under 0.02 eV, or 0.06 after the last that is allowed, and that change is added. A saddle whose first forces reach 0.15 eV/Å (rms) is also tested by a step off it, if any step is left.", "The remaining notes are on the crystal's structure and ground state.", "In our tests on oxides, the gap in r²SCAN with a U missed measured ones by 0.5 eV on average, and was about as often too wide as too narrow.", "r²SCAN+U can choose the wrong magnetic order, or give one to a crystal that really has none."], "caution": "The crystal's structure or ground state is in some doubt; see the notes after the results.", "values": {"barrier_eV": 3.08, "path_crosses_the_crystal": "along b", "hops_calculated_in_DFT": [{"between": "two Gd sites", "length_Å": 3.93, "saddle_above_the_lowest_form_eV": 3.08}, {"between": "two Gd sites", "length_Å": 4.11, "direction": "along ⟨101⟩", "saddle_above_the_lowest_form_eV": 3.31}], "neighbours_of_the_moving_ion": {"at_the_limiting_saddle": "4 O at 2.13 to 2.38 Å, 2 more O at 2.72 Å and 4 Ti at 2.85 to 3.00 Å", "nearest_other_atom_there": "O at 3.48 Å", "nearest_O_there_had_they_not_moved": "1.57 to 2.46 Å", "nearest_O_when_it_is_on_its_lattice_site": "6 at 2.28 to 2.53 Å"}, "size_correction_in_the_barrier_eV": 0.01, "by_the_learned_potential_alone": {"barrier_eV": 2.52, "energies_along_the_limiting_hop_without_size_correction_eV": [0.0, 0.36, 0.98, 1.82, 2.51, 1.85, 1.0, 0.38, 0.0], "limiting_hop_bows_by_Å": 0.1}}, "structure": {"cell": {"a": 5.747, "b": 7.658, "c": 5.39}, "sites": [["Gd", "4c", 0.0733, 0.25, 0.4778], ["Ti", "4a", 0, 0, 0], ["O", "4c", 0.4643, 0.25, 0.6157], ["O", "8d", 0.1921, 0.5551, 0.6933]], "relaxed_in": "r²SCAN+U (U = 1.4 eV on Ti)", "starting_structure": "a calculated one from the Materials Project"}, "ground_state": {"method": "r²SCAN+U", "program": "dft", "energy_above_hull_meV_per_atom": 0, "magnetic_order": "ferrimagnetic"}, "notes_on_the_results": {"notes": ["The supercell has 80 atoms and repeats every 10.8 Å, with the crystal's lattice held. The vacancy is made by removing Gd³⁺, against a uniform background charge, so no polaron goes with it. A real vacancy may take a lower charge than that.", "The supercell's net moment is 89.0 μB with the vacancy at rest, and 89.0 at the saddle, where the moving Gd has 6.7. Each was started from one pattern of spins, and other states of the spins or orbitals, which weren't searched, could shift the barrier. Hops that differ only in the spins of their two sites count as one, so another of them may be lower.", "On the potential's vacancy and saddle, r²SCAN+U found forces of 0.38 eV/Å (rms). Relaxing them in r²SCAN+U moved atoms by up to 0.12 Å. That took 2 steps for the vacancy and 3 steps for the saddle.", "Of 5 candidate hops, the potential has a finished band for 3. With no correction for the cell's size, it has the limiting hop's top at 2.51 eV. The lowest hop that this calculation left to the potential is one of 3.78 Å along ⟨101⟩, with its top at 3.32 eV.", "Joining hops into one network in all three directions takes 3.31 eV, by a calculation that rests partly on structures which only the potential relaxed.", "In the supercell the potential has 2.51 eV for the saddle that limits its own easiest path, and on the same structures, with no atom moved, a second potential, MACE-MPA-0, has 2.54 eV.", "The remaining notes are on the crystal's structure and ground state.", "The lowest calculated mixture of competing phases rests on the fitted energy of Ti, with which that metal's compounds are usually off by 0.1 eV for each of its atoms, and seldom by over 0.3. Alloys and other metal-rich compounds of Ti are left out in r²SCAN+U, and one of them might lower the mixture."]}, "run_times": {"this_property": ["The learned potential PET-OMat, relaxations and nudged elastic bands for a vacancy's hops, then single points of the smaller cell in MACE-MPA-0 (79 atoms, at least 3 paths, minima and saddles relaxed again with 319 atoms): 4.7 min on 16 vCPUs (AMD EPYC).", "The learned potential PET-OMat, finite-difference Hessian to precondition DFT's steps, 3 runs (79 atoms): 51 to 66 s each on 4 vCPUs (AMD EPYC), summing to 3.0 min.", "r²SCAN+U single point, 10 runs (79 atoms, 1 k-point, spin-polarised, charged cell): 62 s to 4.7 min each on 4 vCPUs (AMD EPYC), summing to 19 min.", "r²SCAN+U single point, 4 runs (79 atoms, 1 k-point, spin-polarised, charged cell): 9.2 to 14 min each on 4 vCPUs (AMD EPYC), summing to 45 min.", "Together these used 5.7 vCPU-hours."]}}